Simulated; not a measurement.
{"formula": "Sr2Mg3Zn", "space_group": "R-3m", "property": "relaxed structure and formation energy", "method": {"name": "r²SCAN", "program": "dft", "known_error": "On alloys and other crystals with few anions or none in our tests, it missed measured formation enthalpies by 0.05 eV per atom and volumes by 1.5% on average. Its competing phases and elements may have used any of our builds. Put on one zero, their energies agreed within 0.13 meV per atom in nine of ten, but about one magnetic run in fifty ended in another state."}, "notes": ["A learned potential took the relaxation's first steps, and DFT finished it. No distortion of lower symmetry was looked for, except any that an order of spins or orbitals brings, so the crystal may be unstable against one.", "The hull is built from a list of measured and predicted phases of these elements, in the same method. Most of those were relaxed by a learned potential and then loosely by DFT, which in a few left the potential's cell as it was.", "The states at the Fermi level are averaged over about 0.1 eV.", "The formation energy is relative to fcc Sr (ferromagnetic in r²SCAN, unlike the real metal; the moments lower that metal by about 8 meV per Sr atom), hcp Mg and hcp Zn.", "Our list of phases has no other structure of this formula, so none was compared."], "values": {"formation_energy_eV_per_atom": -0.103, "energy_above_hull_meV_per_atom": 41, "cohesive_energy_eV_per_atom": 1.8, "band_gap_eV": 0.0, "states_at_fermi_level_per_eV_per_atom": 0.75, "unenhanced_sommerfeld_coefficient_mJ_per_K2_per_mol_of_atoms": 1.77, "density_g_per_cm3": 3.0, "volume_Å3_per_atom": 28.92, "magnetic_order": "none", "dimensions_of_bonding": 3, "is_polar": false, "nearest_neighbours_Å": {"Mg–Mg": 3.13, "Mg–Zn": 3.13, "Sr–Mg": 3.65}, "neighbours": {"Sr": "9 Mg (3 at 3.65 and 6 at 3.68 Å), 3 Zn at 3.67 Å and 4 Sr (3 at 3.82 and 1 at 3.88 Å)", "Mg": "4 Mg at 3.13 Å, 2 Zn at 3.13 Å and 6 Sr (2 at 3.65 and 4 at 3.68 Å) [icosahedron]", "Zn": "6 Mg at 3.13 Å and 6 Sr at 3.67 Å [icosahedron]"}, "lowest_mixture_of_other_formulas": [{"formula": "SrMg2", "space_group": "P6_3/mmc", "share_of_atoms": 0.75, "formation_energy_eV_per_atom": -0.111, "structure_is_from": "the Materials Project"}, {"formula": "SrZn2", "space_group": "Imma", "share_of_atoms": 0.25, "formation_energy_eV_per_atom": -0.246, "structure_is_from": "the Materials Project"}], "energy_above_that_mixture_meV_per_atom": 41}, "structure": {"cell": {"a": 6.259, "c": 15.341}, "sites": [["Sr", "6c", 0, 0, 0.3735], ["Mg", "9d", 0.5, 0, 0.5], ["Zn", "3a", 0, 0, 0]], "relaxed_in": "r²SCAN", "before_relaxation": {"source": "a calculated one from the Alexandria database", "space_group": "R-3m", "cell": {"a": 6.286, "c": 15.325}, "sites": [["Sr", "6c", 0, 0, 0.3736], ["Mg", "9d", 0.5, 0, 0.5], ["Zn", "3a", 0, 0, 0]]}}, "notes_on_the_results": {"notes": ["The relaxed crystal is itself among the listed phases, one from Alexandria.", "No lower state came from starting with parallel or opposed spins. The first, coarse run had moments, which died in the relaxation."]}, "run_times": {"relaxation_and_ground_state": ["The learned potential PET-MAD, first guess at the structure, which DFT may not use (6 atoms): 13 s on 4 vCPUs (Intel Xeon).", "r²SCAN single point, 7 runs: from 8 s (6 atoms, 6×6×6 k-mesh, spin-polarised, light settings) to 18 s (6 atoms, 4×4×4 k-mesh, spin-polarised) on 4 vCPUs, summing to 87 s.", "r²SCAN single point, 2 runs (12 atoms, 108 k-points, spin-polarised, light settings): 8 to 10 s each on 16 vCPUs (AMD EPYC).", "r²SCAN relaxation, 2 runs (6 atoms): 9 s (8×8×8 k-mesh, 4 steps) and 10 s (6×6×6 k-mesh, spin-polarised, 6 steps) on 16 vCPUs (AMD EPYC).", "r²SCAN single point with band energies (6 atoms, 320 k-points, bands at 162 k-points): 17 s on 4 vCPUs (AMD EPYC).", "Together these used 18 vCPU-minutes."]}}